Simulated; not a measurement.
{"formula": "TeO2", "space_group": "P2_12_12_1", "property": "piezoelectric response", "method": {"name": "r²SCAN, from the Berry phases and stresses of strained cells, the Born charges and the vibrations at Γ, at 0 K", "program": "dft", "known_error": "In our tests of r²SCAN on three crystals like wurtzite, d₃₃ was 2 to 20% from the measured one, and a soft crystal's coefficients, or those whose electrons' and atoms' parts largely cancel, can be much further off."}, "notes": ["The coefficients are the independent ones of one domain, in Voigt's notation, with x along a and y in the plane of a and b. e is for a held strain, and d for a free crystal.", "The values leave out spin–orbit coupling.", "The remaining notes are on the crystal's structure and ground state.", "The gap in r²SCAN is typically 20 to 30% too narrow, by our tests.", "With spin–orbit coupling a gap in r²SCAN is usually too narrow, so it needn't be nearer the real one than the gap without."], "values": {"largest_longitudinal_e_C_per_m2": 0.15, "largest_longitudinal_d_pC_per_N": 1.9, "largest_shear_d_pC_per_N": 12.6, "size_of_hydrostatic_d_pC_per_N": 0.0, "largest_longitudinal_g_mV_m_per_N": 14.6, "largest_thickness_coupling_k2_percent": 0.3, "largest_shear_thickness_coupling_k2_percent": 1.5, "largest_clamped_film_e31f_C_per_m2": 0.53, "largest_harvesting_figure_GPa": 2.5, "e_C_per_m2": {"e14": -0.15, "e25": 0.53, "e36": 0.02}, "d_pC_per_N": {"d14": -3.3, "d25": 12.6, "d36": 0.8}, "elastic_constants_GPa": {"C11": 59.0, "C12": 6.6, "C13": 8.4, "C22": 56.3, "C23": 26.7, "C33": 51.1, "C44": 46.3, "C55": 42.2, "C66": 28.4}}, "structure": {"cell": {"a": 4.433, "b": 4.884, "c": 8.785}, "sites": [["Te", "4a", 0.1186, 0.0322, 0.3975], ["O", "4a", 0.1709, 0.2465, 0.2246], ["O", "4a", 0.2253, 0.3572, 0.5397]], "relaxed_in": "r²SCAN", "starting_structure": "a measured one from the Crystallography Open Database"}, "ground_state": {"method": "r²SCAN", "program": "dft", "energy_above_hull_meV_per_atom": 0, "magnetic_order": "none"}, "notes_on_the_results": {"notes": ["The longitudinal e is largest in size along (x, y, z) = (0.58, 0.58, 0.58), at +0.15 C/m². Of that, +0.29 comes from the electrons with the atoms held, and −0.14 from the atoms' shifts, to which the vibration at 425 cm⁻¹ (85% O and 15% Te, by kinetic energy) gives −0.11.", "A plate's most nearly longitudinal thickness vibration has a coupling k² of up to 0.3%, with the plate's normal along (x, y, z) = (0.66, 0.66, 0.35). Along it, the static permittivity with the cell held is 13.0, and the stiffness against stretching is 70 GPa. A shear thickness vibration's k² is up to 1.5%, with the normal along (x, y, z) = (0.00, 0.79, 0.62).", "In a film that its substrate holds in the plane, the transverse coefficient e₃₁,f, which is the charge on its faces for a stretch in the plane, is up to 0.53 C/m² in size, with the film's normal along b. The harvesting figure e₃₁,f²/ε is up to 2.5 GPa, with the normal along b, where the film's relative permittivity is 12.7.", "In size, the largest longitudinal d is 1.9 pC/N, along (x, y, z) = (0.58, 0.58, 0.58). The largest voltage coefficient g of a plate with electrodes on its faces, which is d over the free crystal's permittivity, both along its normal, is 14.6 mV m/N, along (x, y, z) = (0.63, 0.59, 0.50). The largest shear coefficient of any cut is 12.6 pC/N in size, with the field along b, and the shear in the plane normal to the field. The crystal isn't polar, so an equal pressure on all sides gives no polarisation."]}, "run_times": {"this_property": ["r²SCAN DFPT Γ-point phonons, permittivity and Born charges with their ground state (12 atoms, 48 k-points, 192-point k-mesh for the field's response in a reduced basis): 3.4 min on 16 vCPUs (Intel Xeon).", "r²SCAN single point with Berry-phase polarisation, 7 runs (12 atoms, 90 k-points): 22 to 41 s each on 4 vCPUs (AMD EPYC), summing to 4.1 min.", "Together these used 71 vCPU-minutes."]}}